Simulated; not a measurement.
{"formula": "ScPd2Al", "space_group": "P4/mmm", "property": "orbital make-up of the electronic states", "method": {"name": "r²SCAN, with Löwdin's projections of the states", "program": "our DFT code", "known_error": "In our tests on 61 crystals, our DFT code and VASP agreed within 0.05 eV on a centre and 1 point on a share nine times in ten, but another choice of orbitals often changes a share by 10 to 60% of itself, and typically moves a centre by 0.1 eV, or by 0.3 for an early metal's d and 0.7 for a metal's p."}, "notes": ["Our DFT code projects the states on free atoms' orbitals, made orthogonal by Löwdin's method, and our own script averages over energy, so counts and shares are approximate.", "A shell's centre is the mean energy of the middle 80% of its filled states, over all its element's atoms, and its marks are the means around their 10% and 90% points. Its count includes its share of the bonds, so a formally empty shell has one too.", "Energies are from the Fermi level, and states are counted down to −12 eV, or −17 for Sc 3d and Al 3p. A shell may have gaps between its marks, so its centre is a mean and needn't be a level. Weight in a distant band can pull a mark far out, and the centre too.", "Densities of states are of both spins, and are converged to about 5%, except beside narrow peaks and in dips. Those at the Fermi level are averaged over about 0.1 eV, so beside a steep edge they take in its tail.", "The rest of the states lies in shells that aren't named, such as most elements' outer s, or in no orbital, as between the atoms. Most metals' empty p shells aren't projected on, so their neighbours' counts and shares take in part of that weight.", "The d shell of Sc is wide enough to take in part of the neighbours' states, so its weight in the filled states and at the Fermi level can be too high."], "values": {"filled_shells": {"Sc 3d": {"electrons_per_atom": 1.7, "centre_eV": -2.58, "lower_mark_eV": -4.9, "upper_mark_eV": -0.3}, "Pd 4d": {"electrons_per_atom": 9.3, "centre_eV": -3.86, "lower_mark_eV": -5.2, "upper_mark_eV": -2.5}, "Al 3p": {"electrons_per_atom": 2.3, "centre_eV": -3.84, "lower_mark_eV": -7.0, "upper_mark_eV": -0.7}}, "states_at_the_fermi_level_per_eV_per_atom": 0.48, "mean_states_per_eV_per_atom_in_ranges_from_the_fermi_level": {"−1.5 to 0 eV": 0.43, "−0.3 to 0 eV": 0.48, "0 to 0.3 eV": 0.51, "0 to 1.5 eV": 0.69}, "shares_at_the_fermi_level_percent": {"Sc 3d": 35, "Pd 4d": 22, "Al 3p": 16, "the rest": 27}, "states_at_the_fermi_level_per_eV_per_atom_of_its_element": {"Sc 3d": 0.66, "Pd 4d": 0.21, "Al 3p": 0.31}}, "structure": {"cell": {"a": 3.179, "c": 6.352}, "sites": [["Sc", "1a", 0, 0, 0], ["Pd", "2h", 0.5, 0.5, 0.2721], ["Al", "1b", 0, 0, 0.5]], "relaxed_in": "r²SCAN", "starting_structure": "a calculated one from the Alexandria database"}, "ground_state": {"method": "r²SCAN", "program": "our DFT code", "energy_above_hull_meV_per_atom": 77, "magnetic_order": "none"}, "notes_on_the_results": {"notes": ["Within 1.5 eV of the Fermi level the density of states, per eV and atom and averaged over about 0.1 eV, is highest (0.97) at +0.90 eV. Within 1.5 eV of the Fermi level it is lowest (0.24) at the lower end of that range.", "The remaining notes are on the crystal's structure and ground state.", "The crystal lies 77 meV per atom above another structure of this formula, one from the Materials Project in space group Fm-3m."]}, "run_times": {"this_property": ["Our DFT code, r²SCAN single point with density of states (4 atoms, 726 k-points, 4,851-point k-mesh for the density of states): 20 s on 4 vCPUs (Intel Xeon)."]}}